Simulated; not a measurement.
{"formula": "Cu2ZrTe2Se", "space_group": "C2/m", "property": "refractive index and optical absorption", "method": {"name": "r²SCAN by independent particles, moved to HSE06's gap, without excitons, local fields, phonons or spin–orbit coupling", "program": "dft", "known_error": "In our tests on 54 crystals with direct gaps over 1.2 eV, it missed the refractive index measured below the gap by 3% on average, while Abbe numbers were about a quarter too high, and absorption near the edge was often only half the measured."}, "notes": ["If p, d or f levels of Te form a band edge, spin–orbit coupling mixes them, which can brighten a weak or forbidden transition, though not one that parity forbids, and can shrink the spread between polarisations.", "The onsets share the error of HSE06's gap. In our tests on nine compounds of Cu with an early transition metal, HSE06 was usually too wide, by 0.3 eV on average, and in two such oxides of Ag it was within 0.25.", "Coordinates of k are in the reciprocal axes of the conventional cell.", "The remaining notes are on the crystal's structure and ground state.", "r²SCAN puts Cu's and Ag's filled d levels too high, so such a compound's gap is typically 0.6 to 1.1 eV too narrow, and can close."], "caution": "Some of these results are doubtful; see the notes after them.", "structure": {"cell": {"a": 20.004, "b": 4.04, "c": 7.271, "beta": 98.58}, "sites": [["Cu", "4i", 0.0454, 0, 0.1577], ["Cu", "4i", 0.2866, 0, 0.5765], ["Zr", "4i", 0.3583, 0, 0.9504], ["Te", "4i", 0.2496, 0, 0.2191], ["Te", "4i", 0.4184, 0, 0.6298], ["Se", "4i", 0.0812, 0, 0.8535]], "relaxed_in": "r²SCAN", "starting_structure": "a calculated one, made by putting other elements into a structure from the Materials Project or the Crystallography Open Database and relaxing it with the learned potential PET-OMat"}, "values": {"refractive_index_at_long_wavelengths": 3.46, "electronic_permittivity": 12.0, "refractive_index_at_589_nm": 3.86, "refractive_index_at_589_nm_by_polarisation": {"at 40° from a": 3.61, "along b": 3.68, "at 32° from c": 4.27}, "birefringence_at_long_wavelengths": 0.365, "birefringence_at_589_nm": 0.661, "abbe_number": null, "onset_of_direct_absorption_at_1_per_μm_eV": 0.9, "onset_above_band_gap_eV": 0.21, "onset_of_direct_absorption_at_10_per_μm_eV": 1.65, "direct_absorption_at_589_nm_per_μm": 20, "efficiency_of_an_ideal_solar_cell_0.5_μm_thick_by_direct_absorption_percent": 19.9}, "ground_state": {"method": "r²SCAN", "program": "dft", "energy_above_hull_meV_per_atom": 0, "magnetic_order": "none"}, "notes_on_the_results": {"notes": ["Every transition is moved up by 0.41 eV, which makes the least direct gap 0.90 eV, as in HSE06. The band gap in HSE06 is 0.70 eV, and without phonons nothing is absorbed between the two.", "The transition across r²SCAN's least direct gap, at a point near k = (0.14, 0, 0.14), is weak: its Kane energy 2|p|²/m is 0.32 eV, as a mean over polarisations. The first transition at that point whose mean Kane energy is 1 eV or more lies 1.60 eV higher.", "Some polarisation reaches 1 per μm at 0.90 eV, and at 1.30 eV all of them do, a spread of 0.40 eV. The first polarisation lies along b and the last at 8° from c, 90° apart.", "Up to 8 eV, the mean ε₂, smoothed, has peaks of 13 at 2.6 eV, 9.3 at 3.9 eV and 8.7 at 5.8 eV.", "Light of 589 nm lies above the direct gap, so the index there is the real part of a complex one, which we haven't tested and which can change fast with the wavelength. The mean index rises by 0.0995 from 656 to 486 nm, for an Abbe number of 28.7, which doesn't count, since the crystal absorbs at or near those wavelengths.", "Sunlight (AM1.5G) offers 60.8 mA/cm² above the band gap of 0.70 eV, of which a film 500 nm thick on a mirror, with no reflection at its front, absorbs 51.7 by direct transitions. With only the radiative loss of a perfect absorber with that gap, a film's efficiency would be 19.9%.", "Spin–orbit coupling, which is left out, narrows the least direct gap by 0.08 eV, and may move the onsets by as much."]}, "run_times": {"this_property": ["HSE06 single point with band energies (12 atoms, 64 k-points, bands at 5 k-points): 52 s on 16 vCPUs (AMD EPYC).", "HSE06 single point (12 atoms, 64 k-points): 3.7 min on 16 vCPUs (AMD EPYC).", "r²SCAN single point with independent-particle optics, 2 runs (12 atoms, 135 k-points): 57 s (1 k-point for the optics, 26 empty bands) and 38 min (64 empty bands) on 4 vCPUs (AMD EPYC).", "Together these used 3.8 vCPU-hours."]}}